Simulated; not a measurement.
{"formula": "Sc2CBr2", "space_group": "R-3m", "property": "orbital make-up of the electronic states", "method": {"name": "r²SCAN+rVV10, with Löwdin's projections of the states", "program": "our DFT code", "known_error": "In our tests on 61 crystals, our DFT code and VASP agreed within 0.05 eV on a centre and 1 point on a share nine times in ten, but another choice of orbitals often changes a share by 10 to 60% of itself, and typically moves a centre by 0.1 eV, or by 0.3 for an early metal's d and 0.7 for a metal's p."}, "notes": ["Our DFT code projects the states on free atoms' orbitals, made orthogonal by Löwdin's method, and our own script averages over energy, so counts and shares are approximate.", "A shell's centre is the mean energy of the middle 80% of its filled states, over all its element's atoms, and its marks are the means around their 10% and 90% points. Its count includes its share of the bonds, so a formally empty shell has one too.", "Energies are from the valence-band top, and states are counted down to −17 eV. A shell may have gaps between its marks, so its centre is a mean and needn't be a level. Weight in a distant band can pull a mark far out, and the centre too.", "The shares of the highest filled and the lowest empty state are means over any states that are degenerate with them. Those within 0.3 eV can differ, since a flatter band nearby can outweigh that state.", "The rest of the states lies in shells that aren't named, such as most elements' outer s, or in no orbital, as between the atoms. Most metals' empty p shells aren't projected on, so their neighbours' counts and shares take in part of that weight.", "The d shell of Sc is wide enough to take in part of the neighbours' states, so its weight in the filled states can be too high.", "These states are calculated without spin–orbit coupling, which would split Br 4p."], "caution": "The crystal's structure or ground state is in some doubt; see the notes after the results.", "values": {"filled_shells": {"Sc 3d": {"electrons_per_atom": 1.7, "centre_eV": null, "lower_mark_eV": null, "upper_mark_eV": -0.6}, "C 2p": {"electrons_per_atom": 3.6, "centre_eV": -1.02, "lower_mark_eV": -2.5, "upper_mark_eV": -0.5}, "Br 4p": {"electrons_per_atom": 5.4, "centre_eV": -3.24, "lower_mark_eV": -4.6, "upper_mark_eV": -1.7}}, "shares_within_0.3_eV_of_the_valence_band_top_percent": {"C 2p": 45, "Sc 3d": 27, "Br 4p": 27, "the rest": 1}, "shares_within_0.3_eV_of_the_conduction_band_bottom_percent": {"Sc 3d": 92, "Br 4p": 4, "C 2p": 1, "the rest": 3}, "shares_of_the_highest_filled_state_percent": {"C 2p": 42, "Br 4p": 36, "Sc 3d": 21, "the rest": 1}, "shares_of_the_lowest_empty_state_percent": {"Sc 3d": 95, "Br 4p": 2, "the rest": 3}}, "structure": {"cell": {"a": 3.504, "c": 28.023}, "sites": [["Sc", "6c", 0, 0, 0.3765], ["C", "3a", 0, 0, 0], ["Br", "6c", 0, 0, 0.225]], "relaxed_in": "r²SCAN+rVV10", "starting_structure": "a calculated one, made by putting other elements into a structure from the Materials Project or the Crystallography Open Database and relaxing it with the learned potential PET-OMat"}, "ground_state": {"method": "r²SCAN+rVV10", "program": "our DFT code", "energy_above_hull_meV_per_atom": 0, "magnetic_order": "none"}, "notes_on_the_results": {"notes": ["Part of Sc 3d lies far down, among the s bands, which pull its lower mark down to −8.0 eV, and can pull its centre too, which comes out at −2.21 eV, so neither is given as a value.", "The remaining notes are on the crystal's structure and ground state.", "At its size, the gap in r²SCAN+rVV10 is typically 20 to 40% too narrow, by our tests, and can be under half the real one."]}, "run_times": {"this_property": ["Our DFT code, r²SCAN+rVV10 single point with density of states (5 atoms, 10×10×10 k-mesh, 18×18×18 k-mesh for the density of states): 12 s on 16 vCPUs (Intel Xeon)."]}}